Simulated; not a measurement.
{"formula": "Cs2Ge2Se5", "space_group": "C2/c", "property": "Bader charges", "method": {"name": "r²SCAN+rVV10, with Bader's analysis of the density", "program": "our DFT code", "known_error": "In our tests on over 100 crystals, our DFT code's and VASP's mean charges of an element differed by 0.01 e in the median, and by about 0.3 e at most, in perchlorates, where our DFT code's match a calculation with all the electrons."}, "notes": ["Sites are numbered by element in the order of the structure's list, and are given only where an element's atoms differ by 0.05 e or more.", "A Bader charge is not an oxidation state: in a salt it's usually smaller, and in an alloy it also counts how the atoms share the space.", "Our own script averages the atoms' charges, and gives any maximum of the density on a bond between two like atoms of a non-metal or metalloid to those atoms.", "The remaining notes are on the crystal's structure and ground state.", "The gap in r²SCAN+rVV10 is typically 20 to 30% too narrow, by our tests."], "values": {"mean_charges_e": {"Cs": 0.81, "Ge": 1.04, "Se": -0.74}, "charges_of_unlike_sites_e": {"Se1": -0.65, "Se2": -0.67, "Se3": -0.69, "Se4": -0.88, "Se5": -0.64, "Se6": -0.84}, "mean_basin_volumes_Å3": {"Cs": 39.5, "Ge": 15.6, "Se": 40.4}}, "structure": {"cell": {"a": 16.296, "b": 16.477, "c": 9.784, "beta": 107.92}, "sites": [["Cs", "8f", 0.1342, 0.0703, 0.1366], ["Cs", "8f", 0.1528, 0.364, 0.3851], ["Ge", "8f", 0.0658, 0.2034, 0.6218], ["Ge", "8f", 0.108, 0.3701, 0.9046], ["Se", "4e", 0, 0.5451, 0.25], ["Se", "4e", 0, 0.8861, 0.25], ["Se", "8f", 0.0444, 0.2828, 0.0384], ["Se", "8f", 0.1157, 0.1282, 0.4705], ["Se", "8f", 0.177, 0.284, 0.7746], ["Se", "8f", 0.2105, 0.4442, 0.0642]], "relaxed_in": "r²SCAN+rVV10", "starting_structure": "a calculated one from the Open Quantum Materials Database"}, "ground_state": {"method": "r²SCAN+rVV10", "program": "our DFT code", "energy_above_hull_meV_per_atom": 0, "magnetic_order": "none"}, "run_times": {"this_property": ["Our DFT code, r²SCAN+rVV10 single point with Bader charges (36 atoms, 36 k-points): 94 s on 16 vCPUs (Intel Xeon)."]}}